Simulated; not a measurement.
{"formula": "Ag2InBS4", "space_group": "I-4", "property": "piezoelectric response", "method": {"name": "r²SCAN, from the Berry phases and stresses of strained cells, the Born charges and the vibrations at Γ, at 0 K", "program": "dft", "known_error": "In our tests of r²SCAN on three crystals like wurtzite, d₃₃ was 2 to 20% from the measured one, and a soft crystal's coefficients, or those whose electrons' and atoms' parts largely cancel, can be much further off."}, "notes": ["The coefficients are the independent ones of one domain, in Voigt's notation, with x along a and y in the plane of a and b. e is for a held strain, and d for a free crystal.", "The remaining notes are on the crystal's structure and ground state.", "r²SCAN puts Cu's and Ag's filled d levels too high, so such a compound's gap is typically 0.6 to 1.1 eV too narrow, and can close."], "caution": "Some of these results are doubtful; see the notes after them.", "values": {"largest_longitudinal_e_C_per_m2": 0.39, "largest_longitudinal_d_pC_per_N": 11.7, "largest_shear_d_pC_per_N": null, "size_of_hydrostatic_d_pC_per_N": 0.0, "largest_longitudinal_g_mV_m_per_N": 121, "largest_thickness_coupling_k2_percent": 1.6, "largest_shear_thickness_coupling_k2_percent": null, "largest_clamped_film_e31f_C_per_m2": 0.61, "largest_harvesting_figure_GPa": 4.1, "e_C_per_m2": {"e14": 0.45, "e15": -0.05, "e31": -0.15, "e36": 0.08}, "d_pC_per_N": null, "elastic_constants_GPa": {"C11": 96.5, "C12": 63.2, "C13": 65.0, "C33": 89.8, "C44": 16.0, "C66": 27.7, "C16": 0.3}}, "structure": {"cell": {"a": 5.657, "c": 10.108}, "sites": [["Ag", "2a", 0, 0, 0], ["Ag", "2c", 0, 0.5, 0.25], ["In", "2b", 0, 0, 0.5], ["B", "2d", 0, 0.5, 0.75], ["S", "8g", 0.1993, 0.2954, 0.6437]], "relaxed_in": "r²SCAN", "starting_structure": "a calculated one, made by putting other elements into a structure from the Materials Project or the Crystallography Open Database and relaxing it with the learned potential PET-OMat"}, "ground_state": {"method": "r²SCAN", "program": "dft", "energy_above_hull_meV_per_atom": 23, "magnetic_order": "none"}, "notes_on_the_results": {"notes": ["Strain coefficients, for a free crystal, as calculated but too unsure to count: d₁₄ = 27.9, d₁₅ = −3.1, d₃₁ = −4.6 and d₃₆ = 2.9 pC/N.", "The longitudinal e is largest in size along (x, y, z) = (0.50, 0.65, 0.58), at +0.39 C/m². Of that, −0.62 comes from the electrons with the atoms held, and +1.01 from the atoms' shifts.", "A plate's most nearly longitudinal thickness vibration has a coupling k² of up to 1.6%, with the plate's normal along (x, y, z) = (0.48, 0.64, 0.60). Along it, the static permittivity with the cell held is 9.9, and the stiffness against stretching is 100 GPa. A shear thickness vibration's k² is too unsure to count as a result, since a small error in the forces would change it by more than a quarter.", "In a film that its substrate holds in the plane, the transverse coefficient e₃₁,f, which is the charge on its faces for a stretch in the plane, is up to 0.61 C/m² in size, with the film's normal along (x, y, z) = (0.38, 0.74, 0.55). With that normal, e₃₁,f is −0.61 C/m² for a stretch along (x, y, z) = (−0.68, −0.18, 0.71), against −0.21 for one across that. Of the −0.61, +0.71 comes from the electrons with the atoms held, and −1.32 from the atoms' shifts. The harvesting figure e₃₁,f²/ε is up to 4.1 GPa, with the normal along (x, y, z) = (0.39, 0.73, 0.56), where the film's relative permittivity is 10.2.", "The strain coefficients d are too unsure to count one by one, since together they would change by more than a quarter with C₁₁, C₂₂, … C₆₆ each 1 GPa stiffer and the vibrations stiffer by their likely error. Most of that change comes from the vibrations, the lowest of which is at 28 cm⁻¹. So stiffened, the largest shear coefficient would be 20.8 pC/N. The largest longitudinal d is less sensitive, and is 11.7 pC/N in size, with the field along (x, y, z) = (0.50, 0.65, 0.58). A plate's largest voltage coefficient g is less sensitive, and is 121 mV m/N in size, with the field along (x, y, z) = (0.49, 0.64, 0.60). The crystal isn't polar, so an equal pressure on all sides gives no polarisation.", "Those oversensitive figures came out as follows: the shear k² 12.4% and the largest shear coefficient 28.0 pC/N."]}, "run_times": {"this_property": ["r²SCAN DFPT Γ-point phonons, permittivity and Born charges with their ground state (8 atoms, 5×5×5 k-mesh, further k-points of its own for the field's response): 37 s on 16 vCPUs (AMD EPYC).", "r²SCAN single point with Berry-phase polarisation, 5 runs (8 atoms, 6×6×6 k-mesh): 32 to 65 s each on 4 vCPUs (AMD EPYC), summing to 4.2 min.", "Together these used 26 vCPU-minutes."]}}